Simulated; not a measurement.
{"formula": "Ba4Ga4SnSe12", "space_group": "P-42_1c", "property": "orbital make-up of the electronic states", "method": {"name": "r²SCAN+rVV10, with Löwdin's projections of the states", "program": "our DFT code", "known_error": "In our tests on 61 crystals, our DFT code and VASP agreed within 0.05 eV on a centre and 1 point on a share nine times in ten, but another choice of orbitals often changes a share by 10 to 60% of itself, and typically moves a centre by 0.1 eV, or by 0.3 for an early metal's d and 0.7 for a metal's p."}, "notes": ["Our DFT code projects the states on free atoms' orbitals, made orthogonal by Löwdin's method, and our own script averages over energy, so counts and shares are approximate.", "A shell's centre is the mean energy of the middle 80% of its filled states, over all its element's atoms, and its marks are the means around their 10% and 90% points. Its count includes its share of the bonds, so a formally empty shell has one too.", "Energies are from the valence-band top, and states are counted down to −17 eV. A shell may have gaps between its marks, so its centre is a mean and needn't be a level. Weight in a distant band can pull a mark far out, and the centre too.", "The shares of the highest filled and the lowest empty state are means over any states that are degenerate with them. Those within 0.3 eV can differ, since a flatter band nearby can outweigh that state.", "The rest of the states lies in shells that aren't named, such as most elements' outer s, or in no orbital, as between the atoms. Most metals' empty p shells aren't projected on, so their neighbours' counts and shares take in part of that weight.", "The empty d shell of Ba is projected on for the shares, and not for the counts.", "The d shell of Ba is wide enough to take in part of the neighbours' states, so its weight in the filled states can be too high.", "These states are calculated without spin–orbit coupling, which would split Ba 5p, Se 4p and Sn 5p.", "The remaining notes are on the crystal's structure and ground state.", "The gap in r²SCAN+rVV10 is typically 20 to 30% too narrow, by our tests.", "With spin–orbit coupling a gap in r²SCAN+rVV10 is usually too narrow, so it needn't be nearer the real one than the gap without."], "caution": "The crystal's structure or ground state is in some doubt; see the notes after the results.", "values": {"filled_shells": {"Ba 5p": {"electrons_per_atom": 6.0, "centre_eV": -12.32, "lower_mark_eV": -12.9, "upper_mark_eV": -11.4}, "Ga 4s": {"electrons_per_atom": 1.0, "centre_eV": -7.1, "lower_mark_eV": -13.2, "upper_mark_eV": -4.8}, "Ga 4p": {"electrons_per_atom": 1.8, "centre_eV": null, "lower_mark_eV": null, "upper_mark_eV": -1.8}, "Sn 5s": {"electrons_per_atom": 1.3, "centre_eV": -7.94, "lower_mark_eV": -13.4, "upper_mark_eV": -5.2}, "Sn 5p": {"electrons_per_atom": 2.0, "centre_eV": null, "lower_mark_eV": null, "upper_mark_eV": -1.7}, "Se 4p": {"electrons_per_atom": 4.8, "centre_eV": -1.81, "lower_mark_eV": -4.6, "upper_mark_eV": -0.5}}, "shares_within_0.3_eV_of_the_valence_band_top_percent": {"Se 4p": 93, "Ba 5d": 3, "Ga 4p": 1, "the rest": 3}, "shares_within_0.3_eV_of_the_conduction_band_bottom_percent": {"Se 4p": 47, "Sn 5s": 27, "Ba 5d": 7, "Ga 4p": 5, "Ga 4s": 3, "the rest": 10}, "shares_of_the_highest_filled_state_percent": {"Se 4p": 96, "Ba 5d": 1, "the rest": 3}, "shares_of_the_lowest_empty_state_percent": {"Se 4p": 39, "Sn 5s": 21, "Ga 4s": 10, "Ba 5d": 5, "Ga 4p": 2, "the rest": 23}}, "structure": {"cell": {"a": 13.663, "c": 6.487}, "sites": [["Ba", "8e", 0.0207, 0.3062, 0.4534], ["Ga", "8e", 0.1431, 0.7556, 0.9477], ["Sn", "2a", 0, 0, 0], ["Se", "8e", 0.0138, 0.6417, 0.9559], ["Se", "8e", 0.0919, 0.8947, 0.7422], ["Se", "8e", 0.1961, 0.794, 0.2924]], "relaxed_in": "r²SCAN+rVV10", "starting_structure": "a measured one from the Crystallography Open Database"}, "ground_state": {"method": "r²SCAN+rVV10", "program": "our DFT code", "energy_above_hull_meV_per_atom": 0, "magnetic_order": "none"}, "notes_on_the_results": {"notes": ["Part of Ga 4p lies far down, among the s bands, which pull its lower mark down to −12.8 eV, and can pull its centre too, which comes out at −5.51 eV, so neither is given as a value.", "Part of Sn 5p lies far down, among the s bands, which pull its lower mark down to −12.8 eV, and can pull its centre too, which comes out at −4.97 eV, so neither is given as a value.", "The highest energy at which Ba 5p holds most of the states is −11.91 eV, with no empty range between that and the next filled states.", "The remaining notes are on the crystal's structure and ground state.", "The ground state's band edges weren't searched for again with spin–orbit coupling, so its gap with that may be too wide."]}, "run_times": {"this_property": ["Our DFT code, r²SCAN+rVV10 single point with density of states, 2 runs (42 atoms, 36 k-points, 144-point k-mesh for the density of states): 8.1 min each on 16 vCPUs (AMD EPYC).", "Of these, the runs added for the analysis of the shells (methods run: r²SCAN+rVV10) used 2.2 vCPU-hours.", "Of these, the runs added for the analysis of the band edges (methods run: r²SCAN+rVV10) used 2.2 vCPU-hours.", "A calculation may also rest on runs that weren't added for it."]}}